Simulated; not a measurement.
{"formula": "C4H3BrN2O", "space_group": "P2_1/c", "property": "effective masses", "method": {"name": "r²SCAN+rVV10 without spin–orbit coupling or phonons, as the bare bands' conductivity masses, averaged over each edge's carriers at 300 K", "program": "The DFT code and BoltzTraP2 26.3.1"}, "notes": ["A carrier's mass is the harmonic mean over directions.", "The distance to the next band is the least at one k-point, among the states within 0.1 eV of the edge.", "The remaining notes are on the crystal's structure and ground state.", "In a crystal of molecules, the gap in r²SCAN+rVV10 was typically 35 to 45% narrower than by G₀W₀ in our tests."], "values": {"electron_mass_mₑ": 4.4, "electron_masses_by_direction_mₑ": {"at 12° from a": 1.9, "at 12° from the normal to the ab plane": 11, "along b": 15}, "electron_density_of_states_mass_mₑ": 4.8, "effective_density_of_conduction_states_at_300_K_per_cm3": 2.7e+20, "conduction_bottom_at": "Γ", "distance_to_the_next_conduction_band_eV": 0.0, "hole_mass_mₑ": 3.4, "hole_masses_by_direction_mₑ": {"along a": 2.0, "along b": 3.1, "normal to the ab plane": 14}, "hole_density_of_states_mass_mₑ": 3.8, "effective_density_of_valence_states_at_300_K_per_cm3": 1.9e+20, "valence_top_at": "Γ", "distance_to_the_next_valence_band_eV": 0.0}, "structure": {"cell": {"a": 3.837, "b": 17.168, "c": 7.757, "beta": 105.06}, "sites": [["C", "4e", 0.0448, 0.0897, 0.2446], ["C", "4e", 0.1701, 0.2489, 0.2668], ["C", "4e", 0.1582, 0.6385, 0.3829], ["C", "4e", 0.3129, 0.1238, 0.3817], ["H", "4e", 0.2736, 0.7524, 0.4592], ["H", "4e", 0.3747, 0.6199, 0.4955], ["H", "4e", 0.4802, 0.088, 0.4869], ["O", "4e", 0.2144, 0.1801, 0.7737], ["N", "4e", 0.0965, 0.7152, 0.369], ["N", "4e", 0.3776, 0.1992, 0.3906], ["Br", "4e", 0.0451, 0.0182, 0.7603]], "relaxed_in": "r²SCAN+rVV10", "starting_structure": "a measured one from the Crystallography Open Database"}, "ground_state": {"method": "r²SCAN+rVV10", "program": "dft", "energy_above_hull_meV_per_atom": 261, "magnetic_order": "none"}, "notes_on_the_results": {"notes": ["The remaining notes are on the crystal's structure and ground state.", "Its volume ends 6% smaller than in the measured structure from which it began. The calculation leaves out thermal and zero-point expansion."], "on_the_method": {"known_error": "We have no test on crystals of molecules or on bands as narrow as its electrons' and holes', whose masses depend strongly on the functional, and whose real carriers often hop as small polarons."}}, "run_times": {"this_property": ["r²SCAN+rVV10 single point with band energies, 5 runs (44 atoms, 20 k-points): from 20 s (bands at 47 k-points) to 66 s (bands at 320 k-points) on 16 vCPUs, summing to 3.4 min.", "BoltzTraP2, band interpolation and Boltzmann transport (44 atoms, 8 bands, 397 irreducible k-points): 5 s on 4 vCPUs (AMD EPYC).", "Together these used 55 vCPU-minutes."]}}